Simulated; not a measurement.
{"formula": "Sr2NiZn3Ga4", "space_group": "P-4m2", "property": "electric field gradients and quadrupole couplings", "method": {"name": "r²SCAN", "program": "our DFT code", "known_error": "In our tests on 74 crystals, 83 quadrupole couplings of various elements lay typically 10% from the measured ones, and within 25% four times in five, though small ones can be far off."}, "notes": ["The gradients are for atoms at rest. Vzz is the tensor's principal value of largest size. A coupling is the size of eQVzz/h, for the isotope's tabulated quadrupole moment Q (Stone, IAEA, INDC(NDS)-0833, 2021). A site's number counts its element's sites in the structure's order.", "The gradient at Ni is less sure than the known error says. In our repeats of gradients over 0.3 × 10²¹ V/m² that passed our other checks, our DFT code's and VASP's sizes differed by over a quarter at 17 of 48 sites of Ni and 12 of 44 of Ir, against 4% of all others."], "caution": "Some of these results are doubtful; see the notes after them.", "values": {"sites": {"Sr": {"Vzz_1e21_V_per_m2": 1.02, "asymmetry": 0.72, "isotope": "87Sr", "quadrupole_coupling_size_MHz": 7.52, "highest_NQR_line_MHz": 1.2}, "Ni": {"Vzz_1e21_V_per_m2": 0.01}, "Zn1": {"Vzz_1e21_V_per_m2": 0.99, "asymmetry": 0.0, "isotope": "67Zn", "quadrupole_coupling_size_MHz": 2.93, "highest_NQR_line_MHz": 0.879}, "Zn2": {"Vzz_1e21_V_per_m2": null}, "Ga1": {"Vzz_1e21_V_per_m2": -6.12, "asymmetry": 0.0, "Vzz_axis": "along c", "isotope": "69Ga", "quadrupole_coupling_size_MHz": 25.3, "highest_NQR_line_MHz": 12.6}, "Ga2": {"Vzz_1e21_V_per_m2": -5.91, "asymmetry": 0.0, "Vzz_axis": "along c", "isotope": "69Ga", "quadrupole_coupling_size_MHz": 24.4, "highest_NQR_line_MHz": 12.2}, "Ga3": {"Vzz_1e21_V_per_m2": 1.82, "asymmetry": 0.72, "Vzz_axis": "along c (towards a neighbouring Zn)", "isotope": "69Ga", "quadrupole_coupling_size_MHz": 7.52, "highest_NQR_line_MHz": 4.08}}}, "structure": {"cell": {"a": 4.307, "c": 10.542}, "sites": [["Sr", "2g", 0, 0.5, 0.2441], ["Ni", "1a", 0, 0, 0], ["Zn", "1b", 0.5, 0.5, 0], ["Zn", "2g", 0, 0.5, 0.6369], ["Ga", "1c", 0.5, 0.5, 0.5], ["Ga", "1d", 0, 0, 0.5], ["Ga", "2g", 0, 0.5, 0.884]], "relaxed_in": "r²SCAN", "starting_structure": "a calculated one from the Alexandria database"}, "ground_state": {"method": "r²SCAN", "program": "our DFT code", "energy_above_hull_meV_per_atom": 73, "magnetic_order": "none"}, "notes_on_the_results": {"notes": ["In 10²¹ V/m², Vzz comes out as −0.31 (asymmetry 0.14) at Zn2. That isn't given as a value, since it changes much with the k-points.", "At Ga1, a coarser mesh of k-points changes the gradient by 7%.", "At Ga2, a coarser mesh of k-points changes the gradient by 7%.", "By Löwdin's projections, Ga1's p orbital along the axis of Vzz holds 1.01 electrons, and the two across it 0.77 each on average; Ga2's p orbital along the axis of Vzz holds 1.00 electrons, and the two across it 0.77 each on average; Ga3's p orbital along the axis of Vzz holds 0.93 electrons, and the two across it 0.93 each on average. These counts move charge from anions to cations, so they compare only between sites with like neighbours, and to about 0.03 electron. In our tests such counts followed large changes of a gradient, but not always those of about 10%.", "At Sr, Ni and Zn1, a coarser mesh of k-points may change the gradient by up to a quarter, or by 0.04 × 10²¹ V/m² where it is small.", "At Ni the asymmetry comes out as 0.00, and 61Ni's coupling and highest NQR line as 0.052 and 0.026 MHz. Only Vzz is given as a value, and it shows only that the gradient is near zero, since in a metal so small a one may be mostly the k-mesh's noise."]}, "run_times": {"this_property": ["Our DFT code, r²SCAN single point with electric field gradients (10 atoms, 1,960 k-points): 28 s on 16 vCPUs (AMD EPYC).", "Our DFT code, r²SCAN single point with electric field gradients (10 atoms, 968 k-points): 47 s on 4 vCPUs (AMD EPYC).", "Our DFT code, r²SCAN single point (10 atoms, 432 k-points): 44 s on 4 vCPUs (AMD EPYC).", "Together these used 14 vCPU-minutes."]}}